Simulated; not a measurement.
{"guest": "Sb", "face": "Nb(110)", "about": "Sb in place of Nb, from the face inwards. That bears on whether it gathers at the face of a growing film of Nb, or is buried in it.", "method": "Plane-wave PAW DFT in VASP 6.6.1, with its usual datasets at 450 eV. rev-vdW-DF2 made the structures, from the proposals of the learned potential PET-MAD. RPBE, BEEF-vdW and r²SCAN+rVV10 are single points on those, with all lengths scaled to each one's own lattice. The face is an ideal one, in a small cell with no other defect, and energies are electronic unless they say otherwise. The slab is Nb48, 11.6 Å thick with its lowest 16 atoms held, in a cell of 0.61 nm² by 25.1 Å. Its k-mesh is 3×3 for structures and 4×4 shifted for energies, which are extrapolated from a Gaussian smearing of 0.2 eV, and have a dipole correction. The slab's runs have no spin, and each state was tested for a magnet from one start in rev-vdW-DF2. Against rev-vdW-DF2's, lengths are +1.2% in RPBE, +0.8% in BEEF-vdW, +0.1% in r²SCAN+rVV10. The guest is counted from SbH3 less 3/2 H2, in the gas, and the atom that it replaces from solid Nb.", "search": "One Nb atom was replaced in each of 3 of its planes. At each site, PET-MAD relaxed 32 starts up to 1.5 Å off the site, and DFT the lowest one or two that stayed within 2.4 Å of it and left the other atoms on theirs. Any structure in which whole planes of the film had slid was set aside, even if lower, since these values are for the unfaulted film. The guest may be lower between the atoms, on top of the face, or where a neighbour has filled the site, none of which is sought here, and nor is any barrier.", "known_errors": ["Our check against measurements, mostly quoted ones, had only lone atoms in pure metals, with no halogen and only two on a lattice site. It added the interstitials' zero-point energies. For the deepest H's energy against the enthalpy of solution in the bulk, in 14 cases (H), rev-vdW-DF2 was off by a mean 0.11 eV (24% of their mean size), and by 21% in the changes between them, which met our mark. The first figure is 42% in RPBE, 52% in BEEF-vdW and 23% in r²SCAN+rVV10. For the face's state against the deepest, beside the enthalpy of segregation, in 15 cases (C, S, Si and H), rev-vdW-DF2 was off by a mean 0.29 eV (23% of their mean size), and by 56% in the changes between them, which missed our mark. The first figure is 25% in RPBE, 25% in BEEF-vdW and 30% in r²SCAN+rVV10. Those on a lattice site were off by 0.70 eV (50%) and 0.75 eV (79%), against measurements that we had marked beforehand as weak.", "In random samples, the differences between a case's states and tops moved by a mean 0.01 eV (1% of their mean size) and at most 0.10 eV, in 174 cases, with two more k-points each way in rev-vdW-DF2. Lone atoms' formation energies then moved by a mean 0.01 eV (1% of their mean size) and at most 0.14 eV, in 171 cases. The Bader charges' grid wasn't tested.", "Our DFT code, a second code with its own datasets, differed on the energies between states and tops by a mean 0.02 eV (1% of their mean size) and at most 0.14 eV, in 122 cases, and in r²SCAN+rVV10 by a mean 0.02 eV (1% of their mean size) and at most 0.15 eV, in 122 cases. It didn't repeat the formation energies.", "On lattice sites, a larger slab moved those differences in rev-vdW-DF2 by a mean 0.11 eV (13% of their mean size) and at most 0.53 eV, in 18 cases, and the formation energies by a mean 0.09 eV (5% of their mean size) and at most 0.59 eV, in 20 cases.", "Between the atoms, a larger slab moved those differences in rev-vdW-DF2 by a mean 0.08 eV (4% of their mean size) and at most 0.37 eV, in 9 cases, and the formation energies by a mean 0.05 eV (4% of their mean size) and at most 0.20 eV, in 9 cases.", "With three times the starts, on the same potential, 1 of 119 states and 1 of 15 tops were new or over 0.05 eV lower."], "sites": [{"site_under_the_outermost_atoms_Å": 0.0, "the_guest_lies": "in the site", "formation_energy_eV": {"rev-vdW-DF2": -3.47, "RPBE": -2.96, "BEEF-vdW": -3.31, "r²SCAN+rVV10": -3.73, "range": "0.77 eV, 23% of their mean size", "signs": "agree"}, "energy_over_that_at_4.6_Å_eV": {"rev-vdW-DF2": -1.17, "RPBE": -1.21, "BEEF-vdW": -1.19, "r²SCAN+rVV10": -1.2, "range": "0.04 eV, 3% of their mean size", "signs": "agree"}, "in_rev-vdW-DF2": {"move_off_the_site_Å": 0.34, "height_over_the_clean_face's_outermost_atoms_Å": 0.34, "nearest_neighbours_Å": {"Nb": [3.0, 3.0, 3.0, 3.0, 3.06, 3.06, 3.2, 3.2, 3.47, 3.48]}, "bader_charge_e": -0.82, "largest_move_of_a_film_atom_Å": 0.13, "it_and_its_neighbours_Å": "Sb 0.00 0.00 0.34; Nb 0.02 2.97 -0.04; Nb 2.79 1.01 -0.04; Nb -2.79 -1.01 -0.04; Nb -0.02 -2.97 -0.04; Nb 1.34 -0.95 -2.24; Nb -1.34 0.94 -2.24; Nb -2.60 1.84 0.04; Nb 2.60 -1.84 0.04; Nb 1.35 1.91 -2.22; Nb -1.35 -1.91 -2.22"}}, {"site_under_the_outermost_atoms_Å": 2.2, "the_guest_lies": "in the site", "formation_energy_eV": {"rev-vdW-DF2": -1.78, "RPBE": -1.25, "BEEF-vdW": -1.62, "r²SCAN+rVV10": -2.01, "range": "0.76 eV, 46% of their mean size", "signs": "agree"}, "energy_over_that_at_4.6_Å_eV": {"rev-vdW-DF2": 0.52, "RPBE": 0.51, "BEEF-vdW": 0.51, "r²SCAN+rVV10": 0.52, "range": "0.01 eV, 2% of their mean size", "signs": "agree"}, "in_rev-vdW-DF2": {"move_off_the_site_Å": 0.04, "height_over_the_clean_face's_outermost_atoms_Å": -2.28, "nearest_neighbours_Å": {"Nb": [2.89, 2.89, 2.89, 2.89, 2.9, 2.9, 2.91, 2.91, 3.22, 3.22, 3.23, 3.23, 3.24, 3.25]}, "bader_charge_e": -0.78, "largest_move_of_a_film_atom_Å": 0.1, "it_and_its_neighbours_Å": "Sb 0.00 0.00 -2.28; Nb 0.01 -2.89 -2.20; Nb -2.73 -0.96 -2.20; Nb 2.73 0.96 -2.20; Nb -0.01 2.89 -2.20; Nb 1.38 -0.98 -4.63; Nb -1.38 0.98 -4.63; Nb -1.40 0.99 0.07; Nb 1.40 -0.99 0.07; Nb 1.33 1.88 -4.54; Nb -1.33 -1.88 -4.54; Nb -2.64 1.86 -2.23; Nb 2.64 -1.86 -2.23; Nb 1.32 1.87 0.01; Nb -1.32 -1.87 0.01"}}, {"site_under_the_outermost_atoms_Å": 4.6, "the_guest_lies": "in the site", "formation_energy_eV": {"rev-vdW-DF2": -2.3, "RPBE": -1.76, "BEEF-vdW": -2.13, "r²SCAN+rVV10": -2.53, "range": "0.77 eV, 35% of their mean size", "signs": "agree"}, "in_rev-vdW-DF2": {"move_off_the_site_Å": 0.03, "height_over_the_clean_face's_outermost_atoms_Å": -4.54, "nearest_neighbours_Å": {"Nb": [2.91, 2.91, 2.91, 2.91, 2.92, 2.93, 2.93, 2.93, 3.22, 3.22, 3.27, 3.27, 3.3, 3.3]}, "bader_charge_e": -0.85, "largest_move_of_a_film_atom_Å": 0.11, "it_and_its_neighbours_Å": "Sb 0.00 0.00 -4.54; Nb 0.00 -2.91 -4.55; Nb -2.75 -0.97 -4.55; Nb 2.75 0.97 -4.55; Nb 0.00 2.91 -4.55; Nb 1.36 -0.96 -6.95; Nb -1.36 0.97 -6.95; Nb -1.37 0.97 -2.14; Nb 1.37 -0.97 -2.14; Nb 2.63 -1.86 -4.55; Nb -2.63 1.86 -4.55; Nb 1.34 1.89 -2.23; Nb -1.33 -1.89 -2.23; Nb -1.34 -1.90 -6.89; Nb 1.34 1.90 -6.89"}}], "run_times": ["rev-vdW-DF2 single points on a crystal at several volumes in VASP (1 atoms): 382 s on 16 vCPUs (AMD EPYC).", "RPBE single points on a crystal at several volumes in VASP (1 atoms): 25 s on 16 vCPUs (Intel Xeon).", "BEEF-vdW single points on a crystal at several volumes in VASP (1 atoms): 380 s on 16 vCPUs (AMD EPYC).", "r²SCAN+rVV10 single points on a crystal at several volumes in VASP (1 atoms): 96 s on 16 vCPUs (AMD EPYC).", "a search with the learned potential PET-MAD, 4 runs (48 atoms): 42 to 98 s each on 16 vCPUs (AMD EPYC).", "rev-vdW-DF2 relaxation of a slab in VASP, with the learned potential PET-MAD choosing the steps, 5 runs (48 atoms): 1,000 to 2,075 s each on 16 vCPUs (AMD EPYC, Intel Xeon).", "rev-vdW-DF2 single point on a slab in VASP, with Bader's charges by critic2, 4 runs (48 atoms): 667 to 1,199 s each on 16 vCPUs (AMD EPYC, Intel Xeon).", "RPBE, BEEF-vdW and r²SCAN+rVV10 single points on a slab in VASP, 4 runs (48 atoms): 2,842 to 4,356 s each on 16 vCPUs (AMD EPYC, Intel Xeon).", "rev-vdW-DF2 test for spin in VASP, 4 runs (48 atoms): 1,432 to 1,935 s each on 16 vCPUs (AMD EPYC, Intel Xeon).", "rev-vdW-DF2 relaxation of a molecule, and its single points in four functionals, in VASP, 2 runs (2 to 4 atoms): 132 to 213 s each on 16 vCPUs (AMD EPYC)."]}